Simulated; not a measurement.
{"formula": "Ag2Al2TeSe3", "space_group": "C2", "property": "point defect", "of": {"defect": "Fe on Al's site"}, "method": {"name": "DD-RSH-CAM supercell at one k-point, with the atoms held where r²SCAN+rVV10 left them after a search in PBEsol, and corrected for its size", "program": "VASP 6.6.1, with our DFT code for the band gap and the permittivities, and pydefect 0.10.1 for the correction", "known_error": "Only four levels of V to Ni in semiconductors were checked, which were 0.5 eV from measured ones on average and up to 1.2."}, "notes": ["Charges from +3 to −3 were calculated, in a supercell of 48 atoms whose images lie 11.1 Å apart. There, at one mean-value k-point, away from Γ, VASP relaxed 34 defect structures with PBEsol, and then, with r²SCAN+rVV10, the best at each charge that the defect held. A relaxation stops, often at its first step in the second functional, once it is predicted to gain under 4 meV more in the first or 8 meV in the second, and that gain is counted. One that runs out of steps may have up to 50 meV left. The size correction (after Kumagai and Oba) uses a static permittivity of 8.4 to 8.9 by axis.", "Where Fe has a partly filled d or f shell, its levels are less sure, since its structures and spins come from semilocal functionals, and a hybrid too can misplace such a shell.", "Only the nearest neighbours are listed, so longer bonds may be left out.", "The remaining notes are on the crystal's structure and ground state.", "r²SCAN+rVV10 puts Cu's and Ag's filled d levels too high, so such a compound's gap is typically 0.6 to 1.1 eV too narrow, and can close."], "caution": "Some of these results are doubtful; see the notes after them.", "values": {"host_band_gap_eV": 2.71, "stable_charges": [0, -1], "transition_levels": [{"charges": "0/-1", "above_valence_band_eV": 0.87, "below_conduction_band_eV": 1.84}]}, "structure": {"cell": {"a": 12.573, "b": 6.013, "c": 6.137, "beta": 117.71}, "sites": [["Ag", "4c", 0.133, 0, 0.873], ["Al", "4c", 0.129, 0.5251, 0.3892], ["Te", "2a", 0, 0.2886, 0], ["Se", "2b", 0, 0.7369, 0.5], ["Se", "4c", 0.2495, 0.2697, 0.7107]], "relaxed_in": "r²SCAN+rVV10", "starting_structure": "a calculated one from the Open Quantum Materials Database"}, "ground_state": {"method": "r²SCAN+rVV10", "program": "our DFT code", "energy_above_hull_meV_per_atom": 29, "magnetic_order": "none"}, "notes_on_the_results": {"notes": ["VASP then ran DD-RSH-CAM on five of the defect's structures and on the perfect cell, with the atoms held. Those are the states that were stable in r²SCAN or might become so, with any other spin that lay lowest in PBEsol but that neither of the two could hold, and the hybrid hasn't tested any other charge. The valence-band top is the perfect cell's highest level, moved by r²SCAN's step from its k-point to the true top, and the gap of 2.7 eV is DD-RSH-CAM's by our DFT code. These values leave out spin–orbit coupling, which narrows the ground state's gap by 0.06 eV. DD-RSH-CAM's share of exact exchange falls from 100% at short range to 15% at long range, which is the inverse of the crystal's electronic permittivity, and is half way between at 0.4 Å.", "As the Fermi level rises through the gap, the defect's charge goes from 0 to −1. (0/−1) lies 0.87 eV above the valence-band top and 1.84 eV below the conduction-band bottom. No positive state was found to be stable in the gap (though the crossing (+1/0) lies only 0.02 eV inside the valence band).", "Counting from the valence-band top, the study from r²SCAN+rVV10's energies, in HSE06's gap of 2.2 eV, has (0/−1) at 1.31 eV. That puts (0/−1) 0.88 eV below HSE06's conduction-band bottom.", "At a charge of −1, with four unpaired electrons and 98% of the atoms' spin on one Fe, it has 3 Se at 2.43 Å and 1 Te at 2.62 Å, where Al had 3 Se at 2.40 Å and 1 Te at 2.60 Å. At a charge of 0, with five unpaired electrons and 90% of the atoms' spin on one Fe, it has 3 Se at 2.40 Å and 1 Te at 2.59 Å, where Al had 3 Se at 2.40 Å and 1 Te at 2.60 Å.", "At a charge of −1, DD-RSH-CAM leaves a force of 0.8 eV/Å, net of any in the perfect cell, on an atom, so that state might gain up to some tenths of an eV by relaxing."]}, "run_times": {"this_property": ["Our DFT code, r²SCAN DFPT permittivity and Born charges with their ground state (8 atoms, 75 k-points, 7×7×7 k-mesh for the density and further k-points of its own for the field's response): 63 s on 16 vCPUs (AMD EPYC).", "Our DFT code, RPA@r²SCAN dielectric matrix at one q-point with its ground state (8 atoms, 4 k-points, 857 empty bands, 150 eV screening cutoff): 17 s on 16 vCPUs (AMD EPYC).", "Our DFT code, DD-RSH-CAM single point (8 atoms, 50 k-points): 81 s on 16 vCPUs (AMD EPYC).", "Our DFT code, DD-RSH-CAM's screened stand-in single point with band energies (8 atoms, 50 k-points, bands at 3 k-points): 1.9 min on 16 vCPUs (AMD EPYC).", "Our DFT code, r²SCAN single point, 2 runs (8 atoms): 8 s (50 k-points) and 30 s (200 k-points) on 4 vCPUs.", "Our DFT code, r²SCAN single point with band energies, 2 runs (8 atoms, 50 k-points): 9 s (bands at 5 k-points) and 18 s (bands at 106 k-points) on 4 vCPUs (AMD EPYC).", "Our DFT code, HSE06 single point with band energies (8 atoms, 50 k-points, bands at 3 k-points): 92 s on 16 vCPUs (AMD EPYC).", "Our DFT code, r²SCAN single point with band energies (8 atoms, 5×5×5 k-mesh, bands at 4 k-points): 18 s on 4 vCPUs (AMD EPYC).", "Our DFT code, r²SCAN DFPT Γ-point phonons, permittivity and Born charges with their ground state (8 atoms, 75 k-points, 7×7×7 k-mesh for the density and further k-points of its own for the field's response): 78 s on 16 vCPUs (AMD EPYC).", "pydefect, finite-size charge corrections, 43 runs: 2 to 4 s each on 4 vCPUs (AMD EPYC), summing to 1.9 min.", "Its runs, timed or not, include those on the perfect crystal, and the semilocal search for the defect's structures."]}}